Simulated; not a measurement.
{"formula": "C5H4MgN2O5", "space_group": "P2_1", "property": "spin–orbit splittings at the band edges", "method": {"name": "r²SCAN with spin–orbit coupling", "program": "dft", "known_error": "In our tests on 11 semiconductors with no atom heavier than tellurium, r²SCAN's split-off energies were typically 5% under the measured ones (in Carrier and Wei, arXiv:cond-mat/0403409), while its gaps are usually too narrow, and its spin splittings have had only one test against measurement (Sakano et al., arXiv:1205.3005)."}, "notes": ["The bands, and so the gap, were made self-consistent with spin–orbit coupling, with no atom moved.", "Coordinates of k are in the reciprocal axes of the conventional cell.", "The remaining notes are on the crystal's structure and ground state.", "The gap in r²SCAN+rVV10 is typically 20 to 30% too narrow, by our tests."], "structure": {"cell": {"a": 7.001, "b": 7.41, "c": 7.285, "beta": 118.68}, "sites": [["Mg", "2a", 0.21, 0.0005, 0.3425], ["C", "2a", 0.0596, 0.6748, 0.058], ["C", "2a", 0.1274, 0.2858, 0.6001], ["C", "2a", 0.1581, 0.1817, 0.9588], ["C", "2a", 0.2343, 0.2272, 0.8213], ["C", "2a", 0.5046, 0.1403, 0.1237], ["O", "2a", 0.0423, 0.8784, 0.4714], ["O", "2a", 0.0755, 0.5901, 0.9172], ["O", "2a", 0.2218, 0.2389, 0.4959], ["O", "2a", 0.2211, 0.7524, 0.2102], ["O", "2a", 0.4805, 0.4618, 0.4262], ["N", "2a", 0.3282, 0.1251, 0.1444], ["N", "2a", 0.454, 0.1976, 0.9305], ["H", "2a", 0.3299, 0.6165, 0.7572], ["H", "2a", 0.3782, 0.3796, 0.4396], ["H", "2a", 0.3976, 0.5701, 0.3582], ["H", "2a", 0.4363, 0.7191, 0.1228]], "relaxed_in": "r²SCAN+rVV10", "starting_structure": "a measured one from the Crystallography Open Database"}, "values": {"r²SCAN_gap_without_the_coupling_eV": 3.74, "r²SCAN_gap_with_the_coupling_eV": 3.74, "valence_top_at": "near k = (0.19, 0, −0.38)", "conduction_bottom_at": "near k = (0.5, 0.36, −0.01)", "valence_spin_splitting_meV": 0, "conduction_spin_splitting_meV": 0}, "ground_state": {"method": "r²SCAN+rVV10", "program": "dft", "energy_above_hull_meV_per_atom": 123, "magnetic_order": "none"}, "notes_on_the_results": {"notes": ["Without the coupling, neither edge is a threefold level that lies clear of the other bands, so no split-off energy is given.", "Spins at the valence edge: the band's two branches lie within 1 meV of each other. The edge is a valley away from the k-points at which time reversal makes them meet, so it has no linear coefficient.", "Spins at the conduction edge: the band's two branches lie within 1 meV of each other. The edge lies 0.119 Å⁻¹ from the zone-boundary point k = (0.5, 0.5, 0), where time reversal makes them meet, and 5.3 meV lower than the band there. That is more than the splitting, so the edge has been moved by something else, and no linear coefficient describes it."]}, "run_times": {"this_property": ["r²SCAN single point (34 atoms, 32 k-points): 23 s on 4 vCPUs (AMD EPYC).", "r²SCAN single point (34 atoms, 120 k-points): 17 s on 16 vCPUs (AMD EPYC).", "r²SCAN single point with band energies, 3 runs (34 atoms, 32 k-points): from 10 s (bands at 10 k-points) to 19 s (bands at 86 k-points) on 16 vCPUs (AMD EPYC), summing to 44 s.", "r²SCAN+SOC single point with band energies (34 atoms, 32 k-points, with a search for the band edges over many further k-points): 92 s on 16 vCPUs (AMD EPYC).", "Together these used 42 vCPU-minutes."]}}